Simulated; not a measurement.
{"material": "amorphous Dy₀.₇Ga₀.₃O₁.₅ on 4H-SiC", "family": "amorphous insulators on GaN and silicon carbide", "design": {"channel": "4H-SiC", "host": "Dy", "guest": "Ga", "share": 0.3, "nitrogen": 0}, "what": "one periodic stack of amorphous Dy₀.₇Ga₀.₃O₁.₅ and 4H-SiC(0001), with two interfaces", "formula": "Dy28Ga12C120H24O72Si120", "method": "Quenched from the melt with the learned potential PET-MAD, and partly relaxed in r²SCAN (our DFT code) with the channel's inner planes held. The barriers use this stack's line-up, HSE06 edges for the channel, and dielectric-dependent PBE0 edges for the vibrating glass. The channel is two mirrored halves, whose backs are capped with hydrogen and face each other across a gap.", "check_against_measurements": {"summary": "Barriers for holes were compared with 18 photoemission values from three groups, mostly of simple oxides on GaN. A change of insulator within one group's values was 0.63 eV off, against 1.03 eV for predicting no change, but among the metal oxides alone it was hardly better than predicting no change. Barriers for electrons failed the same check (1.6 eV off, no better than no change), and oxynitrides, the interface's own dipole and the other properties are unchecked.", "properties": {"barrier for holes": {"bar": "missed, with an error in a change of 0.63 eV, where 0.5 was allowed and predicting no change gives 1.03", "least_change_taken_as_resolved": "0.65 eV"}}, "failed": {"barrier for electrons": "an error in a change of 1.63 eV, against a bar of 0.50 and 1.60 for predicting no change"}}, "known_limit": "Against 12 measured cases on GaN and SiC, ten of this method's conduction edges were within about 0.8 eV, as often high as low. MgO's was about 3 eV too low, and that of an oxide of Al and Ti 1.5 eV too high. So a change in the barrier for electrons between insulators was no better than predicting none. Where our DFT code holds a lanthanide's 4f shell in the core, it uses pslibrary's PAW files with an added f projector. That projector was set by agreement with VASP, so a repeat in VASP isn't wholly independent.", "caveats": ["The learned potential treated Dy as Y. DFT has Dy with its 4f shell in the core, so the edges leave out any 4f levels.", "By our own rule, a cell is partly crystallised if its cations' strongest Bragg peak is over half a perfect crystal's. Glassy ones have 0.15 to 0.4 of it, and some lie between.", "The hybrid's gaps of these glasses can miss those of real films by about 2 eV either way. Silica's is 9.9 eV against a measured 8.9 (Afanas'ev and Stesmans, 2000), and MgO's barriers on GaN are 2.3 eV for holes and 0.1 for electrons, against a measured 1.2 and 2.8 (Supardan and colleagues, 2019)."], "quench_ps": 13.8, "partly_crystallised": false, "strongest_bragg_peak_of_the_cations": 0.236, "barriers_ev": {"electrons": 0.158, "holes": 2.175}, "r2scan_gap_at_one_k_point_ev": 2.601, "largest_force_left_ev_angstrom": 0.077, "structure_from_learned_potential": {"lattice_angstrom": [[9.228, 5.328, 0.0], [-9.228, 5.328, 0.0], [0.0, 0.0, 45.184]], "sites_fractional": [["Si", 0.0016, 0.5035, 0.606], ["Si", 0.1676, 0.8373, 0.606], ["Si", 0.9956, 0.0003, 0.6066], ["Si", 0.1653, 0.3352, 0.6064], ["Si", 0.334, 0.6683, 0.6053], ["Si", 0.332, 0.1715, 0.6083], ["Si", 0.5017, 0.5022, 0.6072], ["Si", 0.6648, 0.8331, 0.6074], ["Si", 0.5026, 0.0063, 0.6066], ["Si", 0.67, 0.3369, 0.605], ["Si", 0.8354, 0.6686, 0.6082], ["Si", 0.8327, 0.1712, 0.6076], ["C", 0.1675, 0.6693, 0.5925], ["C", 0.3341, 0.0057, 0.5932], ["C", 0.1653, 0.1681, 0.5935], ["C", 0.334, 0.5009, 0.5927], ["C", 0.5001, 0.8358, 0.5928], ["C", 0.4999, 0.3348, 0.5933], ["C", 0.6679, 0.6681, 0.5933], ["C", 0.8303, 0.0028, 0.5935], ["C", 0.6689, 0.17, 0.5921], ["C", 0.8362, 0.5038, 0.5923], ["C", 0.9998, 0.8356, 0.5927], ["C", 0.9995, 0.3354, 0.5927], ["Si", 0.1665, 0.667, 0.5506], ["Si", 0.3334, 0.0015, 0.5512], ["Si", 0.1667, 0.1667, 0.5512], ["Si", 0.3337, 0.5001, 0.5508], ["Si", 0.5002, 0.8338, 0.5509], ["Si", 0.4995, 0.3333, 0.5511], ["Si", 0.667, 0.6669, 0.5513], ["Si", 0.8325, 0.0005, 0.5512], ["Si", 0.6673, 0.167, 0.5506], ["Si", 0.834, 0.501, 0.5507], ["Si", 0.9996, 0.8335, 0.551], ["Si", 0.9995, 0.3333, 0.5508], ["C", 0.1667, 0.5, 0.537], ["C", 0.3333, 0.8333, 0.537], ["C", 0.1667, 1.0, 0.537], ["C", 0.3333, 0.3333, 0.537], ["C", 0.5, 0.6667, 0.537], ["C", 0.5, 0.1667, 0.537], ["C", 0.6667, 0.5, 0.537], ["C", 0.8333, 0.8333, 0.537], ["C", 0.6667, 1.0, 0.537], ["C", 0.8333, 0.3333, 0.537], ["C", 0.0, 0.6667, 0.537], ["C", 0.0, 0.1667, 0.537], ["Si", 0.1667, 0.5, 0.4951], ["Si", 0.3333, 0.8333, 0.4951], ["Si", 0.1667, 1.0, 0.4951], ["Si", 0.3333, 0.3333, 0.4951], ["Si", 0.5, 0.6667, 0.4951], ["Si", 0.5, 0.1667, 0.4951], ["Si", 0.6667, 0.5, 0.4951], ["Si", 0.8333, 0.8333, 0.4951], ["Si", 0.6667, 1.0, 0.4951], ["Si", 0.8333, 0.3333, 0.4951], ["Si", 0.0, 0.6667, 0.4951], ["Si", 0.0, 0.1667, 0.4951], ["C", 0.1667, 0.6667, 0.4811], ["C", 0.3333, 0.0, 0.4811], ["C", 0.1667, 0.1667, 0.4811], ["C", 0.3333, 0.5, 0.4811], ["C", 0.5, 0.8333, 0.4811], ["C", 0.5, 0.3333, 0.4811], ["C", 0.6667, 0.6667, 0.4811], ["C", 0.8333, 0.0, 0.4811], ["C", 0.6667, 0.1667, 0.4811], ["C", 0.8333, 0.5, 0.4811], ["C", 0.0, 0.8333, 0.4811], ["C", 0.0, 0.3333, 0.4811], ["Si", 0.1667, 0.6667, 0.4393], ["Si", 0.3333, 0.0, 0.4393], ["Si", 0.1667, 0.1667, 0.4393], ["Si", 0.3333, 0.5, 0.4393], ["Si", 0.5, 0.8333, 0.4393], ["Si", 0.5, 0.3333, 0.4393], ["Si", 0.6667, 0.6667, 0.4393], ["Si", 0.8333, 0.0, 0.4393], ["Si", 0.6667, 0.1667, 0.4393], ["Si", 0.8333, 0.5, 0.4393], ["Si", 0.0, 0.8333, 0.4393], ["Si", 0.0, 0.3333, 0.4393], ["C", 1.0, 0.5, 0.4255], ["C", 0.1667, 0.8333, 0.4255], ["C", 0.0, 0.0, 0.4255], ["C", 0.1667, 0.3333, 0.4255], ["C", 0.3333, 0.6667, 0.4255], ["C", 0.3333, 0.1667, 0.4255], ["C", 0.5, 0.5, 0.4255], ["C", 0.6667, 0.8333, 0.4255], ["C", 0.5, 1.0, 0.4255], ["C", 0.6667, 0.3333, 0.4255], ["C", 0.8333, 0.6667, 0.4255], ["C", 0.8333, 0.1667, 0.4255], ["Si", 1.0, 0.5, 0.3836], ["Si", 0.1667, 0.8333, 0.3836], ["Si", 0.0, 0.0, 0.3836], ["Si", 0.1667, 0.3333, 0.3836], ["Si", 0.3333, 0.6667, 0.3836], ["Si", 0.3333, 0.1667, 0.3836], ["Si", 0.5, 0.5, 0.3836], ["Si", 0.6667, 0.8333, 0.3836], ["Si", 0.5, 1.0, 0.3836], ["Si", 0.6667, 0.3333, 0.3836], ["Si", 0.8333, 0.6667, 0.3836], ["Si", 0.8333, 0.1667, 0.3836], ["C", 0.1667, 0.6667, 0.3696], ["C", 0.3333, 0.0, 0.3696], ["C", 0.1667, 0.1667, 0.3696], ["C", 0.3333, 0.5, 0.3696], ["C", 0.5, 0.8333, 0.3696], ["C", 0.5, 0.3333, 0.3696], ["C", 0.6667, 0.6667, 0.3696], ["C", 0.8333, 0.0, 0.3696], ["C", 0.6667, 0.1667, 0.3696], ["C", 0.8333, 0.5, 0.3696], ["C", 0.0, 0.8333, 0.3696], ["C", 0.0, 0.3333, 0.3696], ["H", 0.1667, 0.6667, 0.346], ["H", 0.3333, 0.0, 0.346], ["H", 0.1667, 0.1667, 0.346], ["H", 0.3333, 0.5, 0.346], ["H", 0.5, 0.8333, 0.346], ["H", 0.5, 0.3333, 0.346], ["H", 0.6667, 0.6667, 0.346], ["H", 0.8333, 0.0, 0.346], ["H", 0.6667, 0.1667, 0.346], ["H", 0.8333, 0.5, 0.346], ["H", 0.0, 0.8333, 0.346], ["H", 0.0, 0.3333, 0.346], ["Si", 0.9986, 0.5006, 0.9994], ["Si", 0.1684, 0.8362, 0.0017], ["Si", 0.0022, 0.0074, 0.0005], ["Si", 0.166, 0.3371, 0.0023], ["Si", 0.3294, 0.6651, 0.9993], ["Si", 0.3343, 0.172, 0.9992], ["Si", 0.4984, 0.4959, 0.0006], ["Si", 0.6646, 0.8323, 0.9998], ["Si", 0.4969, 0.0007, 0.9991], ["Si", 0.6699, 0.3377, 0.9999], ["Si", 0.8356, 0.6698, 1.0], ["Si", 0.8294, 0.1661, 0.9992], ["C", 0.1655, 0.6671, 0.0139], ["C", 0.3341, 0.0039, 0.0135], ["C", 0.1678, 0.1701, 0.0143], ["C", 0.3346, 0.503, 0.0145], ["C", 0.4976, 0.8333, 0.0131], ["C", 0.501, 0.3329, 0.0145], ["C", 0.6668, 0.6669, 0.0131], ["C", 0.8321, 0.0001, 0.0134], ["C", 0.6641, 0.1667, 0.0134], ["C", 0.8356, 0.5043, 0.0139], ["C", 0.0006, 0.838, 0.0139], ["C", 0.996, 0.3334, 0.014], ["Si", 0.1665, 0.6664, 0.0557], ["Si", 0.3341, 0.0012, 0.0556], ["Si", 0.167, 0.1671, 0.056], ["Si", 0.3339, 0.501, 0.056], ["Si", 0.4994, 0.8333, 0.0554], ["Si", 0.5001, 0.3329, 0.0558], ["Si", 0.6668, 0.6667, 0.0555], ["Si", 0.8331, 0.0, 0.0555], ["Si", 0.6659, 0.1665, 0.0554], ["Si", 0.8338, 0.5008, 0.0557], ["Si", 0.9998, 0.834, 0.0559], ["Si", 0.9986, 0.3332, 0.0557], ["C", 0.1667, 0.5, 0.0695], ["C", 0.3333, 0.8333, 0.0695], ["C", 0.1667, 1.0, 0.0695], ["C", 0.3333, 0.3333, 0.0695], ["C", 0.5, 0.6667, 0.0695], ["C", 0.5, 0.1667, 0.0695], ["C", 0.6667, 0.5, 0.0695], ["C", 0.8333, 0.8333, 0.0695], ["C", 0.6667, 1.0, 0.0695], ["C", 0.8333, 0.3333, 0.0695], ["C", 0.0, 0.6667, 0.0695], ["C", 0.0, 0.1667, 0.0695], ["Si", 0.1667, 0.5, 0.1114], ["Si", 0.3333, 0.8333, 0.1114], ["Si", 0.1667, 1.0, 0.1114], ["Si", 0.3333, 0.3333, 0.1114], ["Si", 0.5, 0.6667, 0.1114], ["Si", 0.5, 0.1667, 0.1114], ["Si", 0.6667, 0.5, 0.1114], ["Si", 0.8333, 0.8333, 0.1114], ["Si", 0.6667, 1.0, 0.1114], ["Si", 0.8333, 0.3333, 0.1114], ["Si", 0.0, 0.6667, 0.1114], ["Si", 0.0, 0.1667, 0.1114], ["C", 0.1667, 0.6667, 0.1254], ["C", 0.3333, 0.0, 0.1254], ["C", 0.1667, 0.1667, 0.1254], ["C", 0.3333, 0.5, 0.1254], ["C", 0.5, 0.8333, 0.1254], ["C", 0.5, 0.3333, 0.1254], ["C", 0.6667, 0.6667, 0.1254], ["C", 0.8333, 0.0, 0.1254], ["C", 0.6667, 0.1667, 0.1254], ["C", 0.8333, 0.5, 0.1254], ["C", 0.0, 0.8333, 0.1254], ["C", 0.0, 0.3333, 0.1254], ["Si", 0.1667, 0.6667, 0.1672], ["Si", 0.3333, 0.0, 0.1672], ["Si", 0.1667, 0.1667, 0.1672], ["Si", 0.3333, 0.5, 0.1672], ["Si", 0.5, 0.8333, 0.1672], ["Si", 0.5, 0.3333, 0.1672], ["Si", 0.6667, 0.6667, 0.1672], ["Si", 0.8333, 0.0, 0.1672], ["Si", 0.6667, 0.1667, 0.1672], ["Si", 0.8333, 0.5, 0.1672], ["Si", 0.0, 0.8333, 0.1672], ["Si", 0.0, 0.3333, 0.1672], ["C", 1.0, 0.5, 0.181], ["C", 0.1667, 0.8333, 0.181], ["C", 0.0, 0.0, 0.181], ["C", 0.1667, 0.3333, 0.181], ["C", 0.3333, 0.6667, 0.181], ["C", 0.3333, 0.1667, 0.181], ["C", 0.5, 0.5, 0.181], ["C", 0.6667, 0.8333, 0.181], ["C", 0.5, 1.0, 0.181], ["C", 0.6667, 0.3333, 0.181], ["C", 0.8333, 0.6667, 0.181], ["C", 0.8333, 0.1667, 0.181], ["Si", 1.0, 0.5, 0.2229], ["Si", 0.1667, 0.8333, 0.2229], ["Si", 0.0, 0.0, 0.2229], ["Si", 0.1667, 0.3333, 0.2229], ["Si", 0.3333, 0.6667, 0.2229], ["Si", 0.3333, 0.1667, 0.2229], ["Si", 0.5, 0.5, 0.2229], ["Si", 0.6667, 0.8333, 0.2229], ["Si", 0.5, 1.0, 0.2229], ["Si", 0.6667, 0.3333, 0.2229], ["Si", 0.8333, 0.6667, 0.2229], ["Si", 0.8333, 0.1667, 0.2229], ["C", 0.1667, 0.6667, 0.2369], ["C", 0.3333, 0.0, 0.2369], ["C", 0.1667, 0.1667, 0.2369], ["C", 0.3333, 0.5, 0.2369], ["C", 0.5, 0.8333, 0.2369], ["C", 0.5, 0.3333, 0.2369], ["C", 0.6667, 0.6667, 0.2369], ["C", 0.8333, 0.0, 0.2369], ["C", 0.6667, 0.1667, 0.2369], ["C", 0.8333, 0.5, 0.2369], ["C", 0.0, 0.8333, 0.2369], ["C", 0.0, 0.3333, 0.2369], ["H", 0.1667, 0.6667, 0.2605], ["H", 0.3333, 0.0, 0.2605], ["H", 0.1667, 0.1667, 0.2605], ["H", 0.3333, 0.5, 0.2605], ["H", 0.5, 0.8333, 0.2605], ["H", 0.5, 0.3333, 0.2605], ["H", 0.6667, 0.6667, 0.2605], ["H", 0.8333, 0.0, 0.2605], ["H", 0.6667, 0.1667, 0.2605], ["H", 0.8333, 0.5, 0.2605], ["H", 0.0, 0.8333, 0.2605], ["H", 0.0, 0.3333, 0.2605], ["Ga", 0.0149, 0.8567, 0.9484], ["Ga", 0.075, 0.3654, 0.7794], ["O", 0.683, 0.343, 0.641], ["O", 0.8374, 0.1336, 0.7207], ["Dy", 0.2893, 0.8284, 0.9248], ["O", 0.5017, 0.5001, 0.6437], ["O", 0.2583, 0.4381, 0.7938], ["O", 0.3674, 0.1053, 0.8067], ["Dy", 0.1852, 0.2218, 0.9304], ["Dy", 0.349, 0.869, 0.6716], ["Dy", 0.1285, 0.4525, 0.8735], ["O", 0.7281, 0.8595, 0.856], ["Ga", 0.612, 0.4653, 0.8061], ["Dy", 0.9375, 0.5817, 0.7958], ["Dy", 0.5449, 0.8858, 0.7429], ["O", 0.3459, 0.204, 0.903], ["O", 0.5638, 0.4697, 0.767], ["O", 0.0216, 0.2973, 0.9165], ["Ga", 0.1652, 0.4992, 0.667], ["O", 0.7487, 0.337, 0.9051], ["O", 0.526, 0.5778, 0.8237], ["O", 0.6543, 0.8302, 0.9629], ["O", 0.1864, 0.8797, 0.7044], ["O", 0.3337, 0.1841, 0.9631], ["Dy", 0.5421, 0.3579, 0.6763], ["O", 0.626, 0.5517, 0.9107], ["O", 0.3144, 0.6249, 0.8453], ["O", 0.1204, 0.986, 0.8448], ["O", 0.7252, 0.3654, 0.8017], ["O", 0.4907, 0.9894, 0.962], ["O", 0.6855, 0.3542, 0.9644], ["O", 0.3142, 0.6539, 0.9626], ["Dy", 0.9694, 0.0819, 0.848], ["O", 0.5569, 0.8773, 0.6957], ["O", 0.5562, 0.538, 0.7065], ["O", 0.5622, 0.1163, 0.7507], ["O", 0.0514, 0.1197, 0.6926], ["O", 0.4952, 0.4838, 0.9649], ["O", 0.0477, 0.8189, 0.9116], ["Dy", 0.7383, 0.6602, 0.7359], ["O", 0.261, 0.6573, 0.694], ["Ga", 0.1704, 0.9692, 0.8046], ["Dy", 0.776, 0.2968, 0.739], ["Dy", 0.1314, 0.67, 0.7292], ["O", 0.83, 0.8248, 0.7008], ["O", 0.3127, 0.8446, 0.755], ["O", 0.8941, 0.585, 0.7451], ["Ga", 0.0441, 0.2738, 0.7098], ["O", 0.5072, 0.0152, 0.6421], ["O", 0.0051, 0.4961, 0.6432], ["Ga", 0.6545, 0.9914, 0.9456], ["Ga", 0.1444, 0.4788, 0.9404], ["O", 0.697, 0.0348, 0.9068], ["O", 0.5686, 0.384, 0.8472], ["Dy", 0.4927, 0.6342, 0.9321], ["O", 0.3192, 0.9096, 0.8774], ["O", 0.5816, 0.1242, 0.8503], ["O", 0.0067, 0.5231, 0.8397], ["Dy", 0.3078, 0.6984, 0.7954], ["Ga", 0.2252, 0.2362, 0.6729], ["Dy", 0.799, 0.9973, 0.6773], ["Dy", 0.5364, 0.9075, 0.8676], ["O", 0.8991, 0.2415, 0.864], ["O", 0.7889, 0.6552, 0.8127], ["O", 0.8832, 0.2363, 0.7781], ["O", 0.2576, 0.4117, 0.6934], ["O", 0.8329, 0.1835, 0.6451], ["O", 0.8469, 0.67, 0.6439], ["Dy", 0.5323, 0.3322, 0.9319], ["O", 0.9079, 0.0123, 0.8055], ["O", 0.3568, 0.2237, 0.7066], ["O", 0.1674, 0.8415, 0.9653], ["O", 0.7184, 0.3381, 0.6961], ["O", 0.6583, 0.8267, 0.6436], ["O", 0.1621, 0.3388, 0.643], ["Dy", 0.3748, 0.1425, 0.8587], ["O", 0.8127, 0.1484, 0.9633], ["O", 0.2856, 0.4615, 0.915], ["O", 0.9829, 0.9965, 0.6425], ["Dy", 0.9405, 0.0524, 0.7582], ["O", 0.1263, 0.2875, 0.7468], ["Dy", 0.0022, 0.8455, 0.6715], ["O", 0.1419, 0.7839, 0.811], ["Dy", 0.6941, 0.8082, 0.8067], ["O", 0.1142, 0.6002, 0.9093], ["O", 0.9973, 0.4084, 0.6958], ["O", 0.8618, 0.5996, 0.8752], ["Dy", 0.7752, 0.3644, 0.8538], ["O", 0.3286, 0.6623, 0.6422], ["Dy", 0.4956, 0.6588, 0.6753], ["Ga", 0.8363, 0.3483, 0.6644], ["O", 0.3318, 0.1886, 0.6455], ["O", 0.015, 0.0157, 0.9629], ["Dy", 0.3735, 0.4448, 0.7423], ["O", 0.7307, 0.8467, 0.7585], ["O", 0.1215, 0.0008, 0.7672], ["O", 0.1984, 0.3025, 0.8517], ["O", 0.5348, 0.8914, 0.8046], ["Dy", 0.0891, 0.7607, 0.8616], ["Dy", 0.8841, 0.5591, 0.9238], ["Dy", 0.6784, 0.6202, 0.8649], ["O", 0.0026, 0.5004, 0.9629], ["Dy", 0.5741, 0.1186, 0.8008], ["O", 0.0995, 0.5459, 0.771], ["Dy", 0.3113, 0.0469, 0.7391], ["Ga", 0.8354, 0.2221, 0.9046], ["O", 0.4626, 0.7958, 0.9098], ["Ga", 0.3331, 0.4656, 0.8313], ["O", 0.1649, 0.3446, 0.9666], ["O", 0.1718, 0.8383, 0.6422], ["O", 0.4172, 0.6591, 0.7547], ["O", 0.8557, 0.6858, 0.9631]]}, "structure_after_r2scan": {"lattice_angstrom": [[9.228, 5.328, 0.0], [-9.228, 5.328, 0.0], [0.0, 0.0, 45.184]], "sites_fractional": [["Si", 0.0003, 0.5006, 0.6063], ["Si", 0.1679, 0.8348, 0.6065], ["Si", 0.9998, 0.0008, 0.6057], ["Si", 0.1639, 0.3348, 0.6039], ["Si", 0.334, 0.6658, 0.6056], ["Si", 0.3326, 0.1689, 0.6075], ["Si", 0.5017, 0.4988, 0.6073], ["Si", 0.6646, 0.8302, 0.6074], ["Si", 0.5019, 0.0035, 0.6071], ["Si", 0.6692, 0.3348, 0.6058], ["Si", 0.8367, 0.6687, 0.6083], ["Si", 0.832, 0.168, 0.6076], ["C", 0.167, 0.6669, 0.5929], ["C", 0.3339, 0.003, 0.5933], ["C", 0.167, 0.1682, 0.5925], ["C", 0.3348, 0.4998, 0.5924], ["C", 0.5001, 0.8341, 0.593], ["C", 0.5001, 0.3325, 0.5932], ["C", 0.6678, 0.6658, 0.5934], ["C", 0.8316, 0.0004, 0.5938], ["C", 0.668, 0.1677, 0.5925], ["C", 0.8354, 0.5023, 0.5928], ["C", 0.0014, 0.835, 0.5926], ["C", 0.9971, 0.3334, 0.592], ["Si", 0.1664, 0.6665, 0.5509], ["Si", 0.3334, 0.0009, 0.5512], ["Si", 0.167, 0.1665, 0.5506], ["Si", 0.3342, 0.5003, 0.5507], ["Si", 0.5, 0.8334, 0.5511], ["Si", 0.4998, 0.3329, 0.5511], ["Si", 0.667, 0.6663, 0.5514], ["Si", 0.8324, 1.0, 0.5513], ["Si", 0.6671, 0.1666, 0.5509], ["Si", 0.8339, 0.5007, 0.551], ["Si", 1.0, 0.8333, 0.551], ["Si", 0.9985, 0.3331, 0.5505], ["C", 0.1667, 0.5, 0.537], ["C", 0.3333, 0.8333, 0.537], ["C", 0.1667, 1.0, 0.537], ["C", 0.3333, 0.3333, 0.537], ["C", 0.5, 0.6667, 0.537], ["C", 0.5, 0.1667, 0.537], ["C", 0.6667, 0.5, 0.537], ["C", 0.8333, 0.8333, 0.537], ["C", 0.6667, 1.0, 0.537], ["C", 0.8333, 0.3333, 0.537], ["C", 0.0, 0.6667, 0.537], ["C", 0.0, 0.1667, 0.537], ["Si", 0.1667, 0.5, 0.4951], ["Si", 0.3333, 0.8333, 0.4951], ["Si", 0.1667, 1.0, 0.4951], ["Si", 0.3333, 0.3333, 0.4951], ["Si", 0.5, 0.6667, 0.4951], ["Si", 0.5, 0.1667, 0.4951], ["Si", 0.6667, 0.5, 0.4951], ["Si", 0.8333, 0.8333, 0.4951], ["Si", 0.6667, 1.0, 0.4951], ["Si", 0.8333, 0.3333, 0.4951], ["Si", 0.0, 0.6667, 0.4951], ["Si", 0.0, 0.1667, 0.4951], ["C", 0.1667, 0.6667, 0.4811], ["C", 0.3333, 0.0, 0.4811], ["C", 0.1667, 0.1667, 0.4811], ["C", 0.3333, 0.5, 0.4811], ["C", 0.5, 0.8333, 0.4811], ["C", 0.5, 0.3333, 0.4811], ["C", 0.6667, 0.6667, 0.4811], ["C", 0.8333, 0.0, 0.4811], ["C", 0.6667, 0.1667, 0.4811], ["C", 0.8333, 0.5, 0.4811], ["C", 0.0, 0.8333, 0.4811], ["C", 0.0, 0.3333, 0.4811], ["Si", 0.1667, 0.6667, 0.4393], ["Si", 0.3333, 0.0, 0.4393], ["Si", 0.1667, 0.1667, 0.4393], ["Si", 0.3333, 0.5, 0.4393], ["Si", 0.5, 0.8333, 0.4393], ["Si", 0.5, 0.3333, 0.4393], ["Si", 0.6667, 0.6667, 0.4393], ["Si", 0.8333, 0.0, 0.4393], ["Si", 0.6667, 0.1667, 0.4393], ["Si", 0.8333, 0.5, 0.4393], ["Si", 0.0, 0.8333, 0.4393], ["Si", 0.0, 0.3333, 0.4393], ["C", 1.0, 0.5, 0.4255], ["C", 0.1667, 0.8333, 0.4255], ["C", 0.0, 0.0, 0.4255], ["C", 0.1667, 0.3333, 0.4255], ["C", 0.3333, 0.6667, 0.4255], ["C", 0.3333, 0.1667, 0.4255], ["C", 0.5, 0.5, 0.4255], ["C", 0.6667, 0.8333, 0.4255], ["C", 0.5, 1.0, 0.4255], ["C", 0.6667, 0.3333, 0.4255], ["C", 0.8333, 0.6667, 0.4255], ["C", 0.8333, 0.1667, 0.4255], ["Si", 1.0, 0.5, 0.3836], ["Si", 0.1667, 0.8333, 0.3836], ["Si", 0.0, 0.0, 0.3836], ["Si", 0.1667, 0.3333, 0.3836], ["Si", 0.3333, 0.6667, 0.3836], ["Si", 0.3333, 0.1667, 0.3836], ["Si", 0.5, 0.5, 0.3836], ["Si", 0.6667, 0.8333, 0.3836], ["Si", 0.5, 1.0, 0.3836], ["Si", 0.6667, 0.3333, 0.3836], ["Si", 0.8333, 0.6667, 0.3836], ["Si", 0.8333, 0.1667, 0.3836], ["C", 0.1667, 0.6667, 0.3696], ["C", 0.3333, 0.0, 0.3696], ["C", 0.1667, 0.1667, 0.3696], ["C", 0.3333, 0.5, 0.3696], ["C", 0.5, 0.8333, 0.3696], ["C", 0.5, 0.3333, 0.3696], ["C", 0.6667, 0.6667, 0.3696], ["C", 0.8333, 0.0, 0.3696], ["C", 0.6667, 0.1667, 0.3696], ["C", 0.8333, 0.5, 0.3696], ["C", 0.0, 0.8333, 0.3696], ["C", 0.0, 0.3333, 0.3696], ["H", 0.1667, 0.6667, 0.346], ["H", 0.3333, 0.0, 0.346], ["H", 0.1667, 0.1667, 0.346], ["H", 0.3333, 0.5, 0.346], ["H", 0.5, 0.8333, 0.346], ["H", 0.5, 0.3333, 0.346], ["H", 0.6667, 0.6667, 0.346], ["H", 0.8333, 0.0, 0.346], ["H", 0.6667, 0.1667, 0.346], ["H", 0.8333, 0.5, 0.346], ["H", 0.0, 0.8333, 0.346], ["H", 0.0, 0.3333, 0.346], ["Si", 0.9993, 0.498, 0.9994], ["Si", 0.1681, 0.8334, 0.0015], ["Si", 0.002, 0.0038, 0.0001], ["Si", 0.1657, 0.3337, 0.0021], ["Si", 0.3295, 0.6624, 0.9992], ["Si", 0.3342, 0.1694, 0.9993], ["Si", 0.4981, 0.4929, 0.0006], ["Si", 0.6643, 0.829, 0.9999], ["Si", 0.4966, 0.9981, 0.9989], ["Si", 0.671, 0.3359, 0.9997], ["Si", 0.835, 0.6666, 0.9999], ["Si", 0.8284, 0.1626, 0.9986], ["C", 0.1658, 0.665, 0.0138], ["C", 0.3337, 0.0013, 0.0134], ["C", 0.1671, 0.1671, 0.0142], ["C", 0.3341, 0.5002, 0.0144], ["C", 0.4977, 0.8312, 0.0129], ["C", 0.5015, 0.3306, 0.0144], ["C", 0.6664, 0.6641, 0.0131], ["C", 0.8322, 0.9977, 0.013], ["C", 0.6642, 0.1648, 0.0131], ["C", 0.8361, 0.5019, 0.0138], ["C", 0.0004, 0.8352, 0.0137], ["C", 0.9956, 0.3303, 0.0136], ["Si", 0.1665, 0.666, 0.0556], ["Si", 0.3342, 0.0009, 0.0555], ["Si", 0.1668, 0.1665, 0.0559], ["Si", 0.3338, 0.5005, 0.0558], ["Si", 0.4992, 0.8328, 0.0553], ["Si", 0.5002, 0.3324, 0.0557], ["Si", 0.6667, 0.6661, 0.0554], ["Si", 0.8332, 0.9997, 0.0553], ["Si", 0.6659, 0.1661, 0.0552], ["Si", 0.834, 0.5004, 0.0556], ["Si", 0.9998, 0.8337, 0.0557], ["Si", 0.9983, 0.3325, 0.0555], ["C", 0.1667, 0.5, 0.0695], ["C", 0.3333, 0.8333, 0.0695], ["C", 0.1667, 1.0, 0.0695], ["C", 0.3333, 0.3333, 0.0695], ["C", 0.5, 0.6667, 0.0695], ["C", 0.5, 0.1667, 0.0695], ["C", 0.6667, 0.5, 0.0695], ["C", 0.8333, 0.8333, 0.0695], ["C", 0.6667, 1.0, 0.0695], ["C", 0.8333, 0.3333, 0.0695], ["C", 0.0, 0.6667, 0.0695], ["C", 0.0, 0.1667, 0.0695], ["Si", 0.1667, 0.5, 0.1114], ["Si", 0.3333, 0.8333, 0.1114], ["Si", 0.1667, 1.0, 0.1114], ["Si", 0.3333, 0.3333, 0.1114], ["Si", 0.5, 0.6667, 0.1114], ["Si", 0.5, 0.1667, 0.1114], ["Si", 0.6667, 0.5, 0.1114], ["Si", 0.8333, 0.8333, 0.1114], ["Si", 0.6667, 1.0, 0.1114], ["Si", 0.8333, 0.3333, 0.1114], ["Si", 0.0, 0.6667, 0.1114], ["Si", 0.0, 0.1667, 0.1114], ["C", 0.1667, 0.6667, 0.1254], ["C", 0.3333, 0.0, 0.1254], ["C", 0.1667, 0.1667, 0.1254], ["C", 0.3333, 0.5, 0.1254], ["C", 0.5, 0.8333, 0.1254], ["C", 0.5, 0.3333, 0.1254], ["C", 0.6667, 0.6667, 0.1254], ["C", 0.8333, 0.0, 0.1254], ["C", 0.6667, 0.1667, 0.1254], ["C", 0.8333, 0.5, 0.1254], ["C", 0.0, 0.8333, 0.1254], ["C", 0.0, 0.3333, 0.1254], ["Si", 0.1667, 0.6667, 0.1672], ["Si", 0.3333, 0.0, 0.1672], ["Si", 0.1667, 0.1667, 0.1672], ["Si", 0.3333, 0.5, 0.1672], ["Si", 0.5, 0.8333, 0.1672], ["Si", 0.5, 0.3333, 0.1672], ["Si", 0.6667, 0.6667, 0.1672], ["Si", 0.8333, 0.0, 0.1672], ["Si", 0.6667, 0.1667, 0.1672], ["Si", 0.8333, 0.5, 0.1672], ["Si", 0.0, 0.8333, 0.1672], ["Si", 0.0, 0.3333, 0.1672], ["C", 1.0, 0.5, 0.181], ["C", 0.1667, 0.8333, 0.181], ["C", 0.0, 0.0, 0.181], ["C", 0.1667, 0.3333, 0.181], ["C", 0.3333, 0.6667, 0.181], ["C", 0.3333, 0.1667, 0.181], ["C", 0.5, 0.5, 0.181], ["C", 0.6667, 0.8333, 0.181], ["C", 0.5, 1.0, 0.181], ["C", 0.6667, 0.3333, 0.181], ["C", 0.8333, 0.6667, 0.181], ["C", 0.8333, 0.1667, 0.181], ["Si", 1.0, 0.5, 0.2229], ["Si", 0.1667, 0.8333, 0.2229], ["Si", 0.0, 0.0, 0.2229], ["Si", 0.1667, 0.3333, 0.2229], ["Si", 0.3333, 0.6667, 0.2229], ["Si", 0.3333, 0.1667, 0.2229], ["Si", 0.5, 0.5, 0.2229], ["Si", 0.6667, 0.8333, 0.2229], ["Si", 0.5, 1.0, 0.2229], ["Si", 0.6667, 0.3333, 0.2229], ["Si", 0.8333, 0.6667, 0.2229], ["Si", 0.8333, 0.1667, 0.2229], ["C", 0.1667, 0.6667, 0.2369], ["C", 0.3333, 0.0, 0.2369], ["C", 0.1667, 0.1667, 0.2369], ["C", 0.3333, 0.5, 0.2369], ["C", 0.5, 0.8333, 0.2369], ["C", 0.5, 0.3333, 0.2369], ["C", 0.6667, 0.6667, 0.2369], ["C", 0.8333, 0.0, 0.2369], ["C", 0.6667, 0.1667, 0.2369], ["C", 0.8333, 0.5, 0.2369], ["C", 0.0, 0.8333, 0.2369], ["C", 0.0, 0.3333, 0.2369], ["H", 0.1667, 0.6667, 0.2605], ["H", 0.3333, 0.0, 0.2605], ["H", 0.1667, 0.1667, 0.2605], ["H", 0.3333, 0.5, 0.2605], ["H", 0.5, 0.8333, 0.2605], ["H", 0.5, 0.3333, 0.2605], ["H", 0.6667, 0.6667, 0.2605], ["H", 0.8333, 0.0, 0.2605], ["H", 0.6667, 0.1667, 0.2605], ["H", 0.8333, 0.5, 0.2605], ["H", 0.0, 0.8333, 0.2605], ["H", 0.0, 0.3333, 0.2605], ["Ga", 0.0126, 0.8481, 0.948], ["Ga", 0.0793, 0.3502, 0.7793], ["O", 0.6787, 0.339, 0.6418], ["O", 0.8402, 0.1185, 0.7214], ["Dy", 0.2864, 0.8163, 0.9254], ["O", 0.4999, 0.492, 0.6437], ["O", 0.2592, 0.4194, 0.7949], ["O", 0.3681, 0.0814, 0.8052], ["Dy", 0.1847, 0.2122, 0.9306], ["Dy", 0.3471, 0.854, 0.6722], ["Dy", 0.1259, 0.4341, 0.8736], ["O", 0.729, 0.8417, 0.8567], ["Ga", 0.6159, 0.4498, 0.8072], ["Dy", 0.9389, 0.5623, 0.7962], ["Dy", 0.5471, 0.8654, 0.7441], ["O", 0.3435, 0.1869, 0.903], ["O", 0.5758, 0.4628, 0.768], ["O", 0.0236, 0.2887, 0.9166], ["Ga", 0.1618, 0.4858, 0.6674], ["O", 0.7483, 0.3224, 0.9057], ["O", 0.5255, 0.5599, 0.8244], ["O", 0.653, 0.8226, 0.963], ["O", 0.1889, 0.8666, 0.7055], ["O", 0.3339, 0.1808, 0.9632], ["Dy", 0.5246, 0.3358, 0.6784], ["O", 0.625, 0.5385, 0.911], ["O", 0.3135, 0.6055, 0.846], ["O", 0.1207, 0.9671, 0.8451], ["O", 0.7272, 0.3475, 0.8026], ["O", 0.4891, 0.9848, 0.9616], ["O", 0.6894, 0.3538, 0.9641], ["O", 0.3147, 0.6489, 0.9622], ["Dy", 0.9644, 0.0587, 0.85], ["O", 0.5556, 0.8658, 0.6963], ["O", 0.5544, 0.5241, 0.7065], ["O", 0.5671, 0.0931, 0.752], ["O", 0.0481, 0.0963, 0.6929], ["O", 0.4946, 0.477, 0.9649], ["O", 0.0433, 0.8052, 0.9114], ["Dy", 0.7399, 0.6454, 0.7357], ["O", 0.2621, 0.6382, 0.6946], ["Ga", 0.1698, 0.9462, 0.8056], ["Dy", 0.7749, 0.2759, 0.7388], ["Dy", 0.1327, 0.6557, 0.7296], ["O", 0.818, 0.8082, 0.6993], ["O", 0.3162, 0.8205, 0.7555], ["O", 0.898, 0.5734, 0.7454], ["Ga", 0.0521, 0.2579, 0.7102], ["O", 0.5024, 0.0076, 0.6427], ["O", 0.0024, 0.4891, 0.6437], ["Ga", 0.6494, 0.9801, 0.9456], ["Ga", 0.147, 0.472, 0.9405], ["O", 0.7006, 0.0204, 0.9069], ["O", 0.5677, 0.3656, 0.8476], ["Dy", 0.496, 0.6264, 0.9324], ["O", 0.3189, 0.8941, 0.8776], ["O", 0.5796, 0.1062, 0.851], ["O", 0.0047, 0.504, 0.8404], ["Dy", 0.3129, 0.6764, 0.7953], ["Ga", 0.1811, 0.2053, 0.6635], ["Dy", 0.7902, 0.9864, 0.6784], ["Dy", 0.5373, 0.8923, 0.8685], ["O", 0.8976, 0.2237, 0.8648], ["O", 0.793, 0.6377, 0.8147], ["O", 0.8877, 0.2207, 0.778], ["O", 0.2499, 0.3779, 0.6906], ["O", 0.8312, 0.1753, 0.645], ["O", 0.8543, 0.6792, 0.6438], ["Dy", 0.5284, 0.3217, 0.9325], ["O", 0.9037, 0.9974, 0.8071], ["O", 0.3892, 0.2223, 0.7173], ["O", 0.1668, 0.837, 0.965], ["O", 0.7139, 0.3221, 0.6964], ["O", 0.6582, 0.822, 0.6436], ["O", 0.1501, 0.3332, 0.6404], ["Dy", 0.3724, 0.1213, 0.8594], ["O", 0.8082, 0.1412, 0.9627], ["O", 0.2888, 0.4532, 0.9151], ["O", 0.0068, 0.0115, 0.6422], ["Dy", 0.942, 0.0385, 0.7602], ["O", 0.1315, 0.2714, 0.7471], ["Dy", 0.007, 0.8475, 0.6729], ["O", 0.1439, 0.7621, 0.8117], ["Dy", 0.6948, 0.788, 0.8073], ["O", 0.1144, 0.5897, 0.9086], ["O", 0.9965, 0.3875, 0.6956], ["O", 0.8601, 0.5807, 0.876], ["Dy", 0.7744, 0.3479, 0.855], ["O", 0.3293, 0.6558, 0.6425], ["Dy", 0.4989, 0.6487, 0.6754], ["Ga", 0.8315, 0.3384, 0.6644], ["O", 0.3261, 0.1816, 0.6453], ["O", 0.0161, 0.0098, 0.9624], ["Dy", 0.381, 0.4168, 0.7424], ["O", 0.7373, 0.8307, 0.7591], ["O", 0.1157, 0.9777, 0.7688], ["O", 0.1962, 0.2833, 0.8527], ["O", 0.5385, 0.8728, 0.804], ["Dy", 0.0882, 0.7384, 0.8624], ["Dy", 0.8802, 0.5445, 0.9252], ["Dy", 0.679, 0.604, 0.8655], ["O", 0.0049, 0.4967, 0.9626], ["Dy", 0.5791, 0.1013, 0.8017], ["O", 0.1025, 0.5291, 0.771], ["Dy", 0.3167, 0.0285, 0.7431], ["Ga", 0.836, 0.2089, 0.9059], ["O", 0.4651, 0.7906, 0.9111], ["Ga", 0.3329, 0.4461, 0.8325], ["O", 0.1649, 0.338, 0.9664], ["O", 0.1731, 0.8351, 0.6427], ["O", 0.425, 0.638, 0.7552], ["O", 0.8538, 0.6796, 0.963]]}, "definitions": "The barrier for holes is the channel's valence edge less the insulator's, and that for electrons is the insulator's conduction edge less the channel's. By our own rule, the glass's valence edge passes over one filled level for every 20 anions, which in oxides usually puts it 0.2 to 0.7 eV under the highest, and with nitrogen can put it further. Its conduction edge passes over up to as many empty levels that are spread over fewer than ten atoms.", "run_times": ["r²SCAN and HSE06 on the channel's crystal in our DFT code (8 atoms): 8 s on 16 vCPUs (Intel Xeon).", "melt, quench and vibrations of the glass with PET-MAD, 6 runs (100 atoms): 1,215 to 1,821 s each on 4 vCPUs (AMD EPYC, Intel Xeon).", "r²SCAN relaxation of the glass in our DFT code, 6 runs (100 atoms): 254 to 564 s each on 16 vCPUs (AMD EPYC, Intel Xeon).", "levels of the glass in our DFT code, once with HSE06 and twice with dielectric-dependent PBE0, 6 runs (100 atoms): 234 to 419 s each on 16 vCPUs (AMD EPYC).", "melt and quench of the insulator on the channel with PET-MAD, 10 runs (280 atoms): 932 to 1,899 s each on 16 vCPUs (AMD EPYC).", "r²SCAN relaxation of the stack in our DFT code, 10 runs (376 atoms): 204 to 371 s each on 16 vCPUs (AMD EPYC)."]}